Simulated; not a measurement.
{"formula": "HfRu5Ga4", "space_group": "P4/mmm", "property": "magnetic ground state among collinear orders", "method": {"name": "r²SCAN", "program": "dft", "known_error": "On metals with no moment on V to Ni or in an f shell in our tests, it told rightly whether a magnet has a net moment or is an antiferromagnet in 4 of 7, gave moments to 7 of 18 that have no magnetic order, and made weak magnets' moments several times too large. Its competing phases and elements may have used any of our builds. Put on one zero, their energies agreed within 0.13 meV per atom in nine of ten, but about one magnetic run in fifty ended in another state."}, "notes": ["The moments are spins alone, and a site's is that within a sphere whose radius is about 0.4 of its atom's shortest bond.", "A label such as Ru1 counts that element's sites, in the structure's order.", "The values with spin–orbit coupling rest on a further run, with no atom moved and the spins started along c. All the others leave it out.", "The magnetic orders were compared without spin–orbit coupling, which is strong on Ru, and can change which is lowest."], "caution": "Some of these results are doubtful; see the notes after them.", "structure": {"cell": {"a": 3.08, "c": 14.961}, "sites": [["Hf", "1a", 0, 0, 0], ["Ru", "1d", 0.5, 0.5, 0.5], ["Ru", "2h", 0.5, 0.5, 0.1095], ["Ru", "2h", 0.5, 0.5, 0.3043], ["Ga", "2g", 0, 0, 0.2066], ["Ga", "2g", 0, 0, 0.4017]], "relaxed_in": "r²SCAN", "starting_structure": "a calculated one from the Alexandria database"}, "values": {"magnetic_order": "ferromagnetic", "kind_of_order_is_decided_in_this_method": false, "net_moment_μB_per_formula_unit": 0.79, "magnetisation_T": 0.065, "site_moments_μB": {"Ru1": 0.33, "Ru3": 0.19}, "spin_polarisation_at_fermi_level_percent": -22, "with_spin_orbit": {"sizes_of_spin_moments_μB": {"Ru": {"from": 0.01, "to": 0.28}}, "net_spin_moment_μB_per_formula_unit": 0.67}, "without_it_on_the_same_k_points": {"sizes_of_spin_moments_μB": {"Ru": {"from": 0.01, "to": 0.3}}, "net_spin_moment_μB_per_formula_unit": 0.73}, "list_of_orders": [{"order": "parallel spins", "energy_meV_per_magnetic_atom": 0}, {"order": "spins opposed in all of the Ru3–Ru3 pairs at 9.10 Å", "energy_meV_per_magnetic_atom": 0.4}, {"order": "no moments", "energy_meV_per_magnetic_atom": 1.7}]}, "ground_state": {"method": "r²SCAN", "program": "dft", "energy_above_hull_meV_per_atom": 55}, "notes_on_the_results": {"notes": ["By their coarse meshes of k-points, the list's energies can be several meV off.", "The polarisation is averaged over about 0.1 eV, and is negative since it favours the minority spin.", "The magnetic order is undecided, since the lowest states are too close to rank with confidence. One of them has opposed spins and no net moment, and the values are for another. DFT often gives a metal weak moments that the real one lacks, so this one's may not be real.", "This is the lowest state found from 14 collinear starts. The list's distances and energies, per magnetic atom, are from rougher runs with fewer k-points, on the structure relaxed from parallel spins. With the full k-points, and relaxed only where that promised a gain, the best other state lies 0.7 meV per magnetic atom higher. The atoms that count as magnetic here are 3/5 of the Ru."]}}